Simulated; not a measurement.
{"formula": "Hf8C3N3S2", "space_group": "P-3m1", "property": "Bader charges", "method": {"name": "r²SCAN, with Bader's analysis of the density", "program": "our DFT code", "known_error": "In our tests on over 100 crystals, our DFT code's and VASP's mean charges of an element differed by 0.01 e in the median, and by about 0.3 e at most, in perchlorates, where our DFT code's match a calculation with all the electrons."}, "notes": ["Sites are numbered by element in the order of the structure's list, and are given only where an element's atoms differ by 0.05 e or more.", "A Bader charge is not an oxidation state: in a salt it's usually smaller, and in an alloy it also counts how the atoms share the space.", "Our own script averages the atoms' charges, and gives any maximum of the density on a bond between two like atoms of a non-metal or metalloid to those atoms.", "Electrons between the atoms, as in an electride, count as an atom's unless the density has a maximum there.", "The values leave out spin–orbit coupling."], "structure": {"cell": {"a": 3.3, "c": 22.538}, "sites": [["Hf", "2c", 0, 0, 0.1713], ["Hf", "2c", 0, 0, 0.3335], ["Hf", "2d", "1/3", "2/3", 0.0572], ["Hf", "2d", "1/3", "2/3", 0.4409], ["C", "1a", 0, 0, 0], ["C", "2d", "1/3", "2/3", 0.8795], ["N", "1b", 0, 0, 0.5], ["N", "2d", "1/3", "2/3", 0.6112], ["S", "2d", "1/3", "2/3", 0.2539]], "relaxed_in": "r²SCAN", "starting_structure": "a calculated one from the Open Quantum Materials Database"}, "values": {"mean_charges_e": {"Hf": 1.92, "C": -2.14, "N": -2.02, "S": -1.45}, "charges_of_unlike_sites_e": {"Hf1": 1.9, "Hf2": 1.75, "Hf3": 2.0, "Hf4": 2.05, "N1": -1.98, "N2": -2.04}, "mean_basin_volumes_Å3": {"Hf": 11.8, "C": 13.8, "N": 12.4, "S": 19.9}}, "ground_state": {"method": "r²SCAN", "program": "our DFT code", "energy_above_hull_meV_per_atom": 100, "magnetic_order": "none"}, "run_times": {"this_property": ["Our DFT code, r²SCAN single point with Bader charges (16 atoms, 450 k-points): 28 s on 16 vCPUs (Intel Xeon)."]}}